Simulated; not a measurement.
{"material": "amorphous SiO₂/largely crystalline HfO₂ with an oxide layer of 50% Cs and 50% Nb", "family": "dipole layers between amorphous silica and largely crystalline hafnia", "design": {"dopant": "Cs", "codopant": "Nb", "share": 50}, "added_cations_1e14_per_cm2": {"Cs": 3.63, "Nb": 3.63}, "method": "Learned potentials made this structure. NEP89 quenched the two films, and PET-MAD relaxed them, and then, with every mass set to 25 u, melted the middle of the stack at 5000 K, held it at 3200 K for 4.5 ps, cooled it to 1400 K in 9 ps and then to 100 K, and relaxed it. r²SCAN at 500 eV (PAW, Γ point, dipole correction) then relaxed it for up to 12 steps, towards 0.12 eV/Å. Atoms tagged 0 stayed where the potentials put them, and those tagged 2 moved as one body. The undoped stacks' and crystalline oxides' values were calculated beforehand in the DFT code, with the same PAW files. A threshold shift is the vacuum step of a blank, which is the same stack with a layer of HfO₂, less this stack's.", "check_against_measurements": "This method missed its check: for six elements, differences between mean shifts were 0.32 V off, where 0.25 was allowed and predicting no change gives 0.44. That supports a large change's direction, and not its size. The other quantities are unchecked. No measured shift was compared for Cs. No measured shift was compared for Nb.", "limits": "There is no silicon channel, gate metal or fixed charge, and the layer was put at the interface by hand. The potentials have no explicit long-range electrostatics. PET-MAD's energies favour large dipoles more than r²SCAN's do, so it probably exaggerates differences between layers. The slab's free faces can set its gap. The melt's height is fixed by an assumed volume for each oxide, which the added thickness mostly repeats.", "note": "This is one small glass. Its step scatters from glass to glass by 0.6 to 1.2 V, depending on the layer, so only the mean of many is a prediction. A state's shares are as the DFT code divides it among the atoms, and another division would give other shares.", "zero_of_the_shifts": "The blank only adds HfO₂ to HfO₂, which should shift nothing, yet its vacuum step lies 0.26 ± 0.05 V from that of the stack with no layer, for an unknown cause. So the zero of these shifts is unsure by about that much, and those from the blank were mostly more negative than the measured ones.", "threshold_shift_of_all_cells_V": {"mean": -1.12, "standard_error": 0.103, "cells": 126, "mean_from_the_stack_with_no_layer": -0.86}, "r2SCAN": {"vacuum_step_hafnia_less_silica_eV": -0.053, "slab_gap_eV": 3.117, "highest_filled_state_shares": {"O": 0.95, "Si": 0.0, "Hf": 0.04, "Nb": 0.02, "Cs": 0.0}, "lowest_empty_state_shares": {"O": 0.33, "Si": 0.0, "Hf": 0.06, "Nb": 0.61, "Cs": 0.0}, "threshold_shift_V": -1.05, "largest_force_left_eV_per_angstrom": 0.073, "dopants": {"Cs": {"effective_coordination_number": 5.55, "oxygen_bond_angstrom": 3.103, "share_of_its_oxygens_on_Si": 0.38, "share_of_its_oxygens_on_Hf": 0.43}, "Nb": {"effective_coordination_number": 4.84, "oxygen_bond_angstrom": 1.936, "share_of_its_oxygens_on_Si": 0.06, "share_of_its_oxygens_on_Hf": 0.65}}, "Si_O_Si_bridges": 47, "oxygens_on_one_Si": 2, "O_O_bonds": 0}, "structure_from_the_learned_potentials": {"cell_angstrom": [10.5, 10.5, 30.0], "elements": "O Si O Si O O Si Si O Si O Si O O O O Si O O O O Si Si O O O Si O O O O O Si O O O O Si O O O O Si O O Si Si Si O O O Si O O Si O O O O O O Si Si O O O O O Si Si Si Si O O O O O Hf O Hf O Hf O O O O Hf O O O Hf O O O Hf Hf O O O O O Hf O O O Hf O O O O O Hf Hf Hf Hf Hf Hf O O Hf O O O O Hf Hf O Hf O O Hf O Hf O O O O Hf Hf Hf O O O O Nb O Nb O Nb O O O Cs O Nb Cs O Cs O O O O Cs O", "tags": "11000111100000111010100001100110101010001001010000001100100111111111110012121112111122121221121111122122122212211212212221221212222211112212121111111111111111111111", "positions_angstrom": [[5.725, 9.141, 17.295], [6.985, 2.244, 11.18], [5.775, 4.204, 5.501], [0.482, 7.724, 6.145], [7.397, 4.171, 7.511], [2.719, 3.674, 9.898], [5.609, 10.259, 10.966], [4.0, 9.286, 13.349], [6.875, 3.488, 12.184], [7.151, 4.893, 6.065], [1.87, 5.605, 8.38], [2.647, 4.184, 8.39], [4.549, 8.046, 6.403], [10.038, 4.964, 7.376], [7.048, 2.601, 9.606], [6.91, 5.31, 10.465], [6.296, 6.621, 9.801], [0.224, 9.252, 5.6], [7.566, 7.644, 9.657], [6.677, 8.81, 7.515], [5.66, 1.327, 11.356], [1.114, 0.074, 6.053], [10.056, 5.0, 5.745], [2.691, 8.866, 8.306], [0.391, 0.531, 7.421], [1.049, 4.625, 11.912], [2.49, 4.019, 11.448], [0.072, 7.45, 7.72], [1.223, 1.496, 5.272], [10.225, 5.8, 9.901], [0.492, 1.222, 12.105], [8.544, 4.627, 5.241], [2.926, 9.274, 9.845], [0.797, 4.043, 5.265], [2.724, 2.498, 12.074], [3.434, 2.932, 5.556], [6.951, 10.03, 10.059], [5.918, 7.465, 7.034], [4.088, 4.281, 7.655], [10.306, 6.548, 5.263], [3.636, 7.724, 12.975], [8.363, 1.619, 7.606], [0.286, 5.98, 8.401], [9.832, 3.266, 10.661], [2.669, 10.062, 6.106], [7.267, 5.08, 12.069], [9.507, 0.617, 8.228], [7.537, 9.067, 8.861], [5.611, 6.534, 8.326], [2.092, 7.518, 6.093], [8.942, 9.605, 8.333], [4.738, 3.371, 6.459], [8.32, 1.422, 11.701], [9.96, 0.95, 9.719], [7.131, 2.637, 7.996], [1.788, 3.089, 7.518], [8.944, 5.246, 12.155], [5.706, 2.26, 7.229], [6.842, 6.506, 6.097], [6.578, 5.98, 13.128], [4.46, 9.771, 9.962], [9.801, 1.708, 11.1], [3.708, 6.964, 11.538], [5.128, 7.151, 10.799], [3.436, 5.342, 11.772], [2.653, 7.869, 10.655], [5.366, 9.573, 12.443], [2.142, 0.081, 10.472], [2.099, 0.94, 11.888], [10.109, 4.773, 11.152], [1.808, 2.898, 5.881], [3.081, 8.616, 6.74], [9.319, 3.674, 17.337], [2.012, 9.126, 24.755], [0.229, 1.021, 16.031], [5.512, 9.124, 24.751], [3.702, 8.386, 18.831], [0.228, 6.992, 20.579], [9.101, 8.198, 20.703], [3.763, 2.726, 24.318], [2.171, 2.852, 20.854], [3.853, 1.742, 20.64], [5.49, 0.317, 21.137], [2.702, 7.111, 16.013], [3.765, 4.196, 22.927], [7.264, 4.195, 22.936], [5.543, 4.351, 19.556], [2.021, 6.683, 24.7], [1.956, 8.189, 20.57], [0.262, 4.199, 22.939], [7.262, 2.722, 24.322], [0.372, 9.124, 18.777], [0.344, 3.466, 19.423], [9.012, 6.682, 24.707], [3.671, 7.019, 20.584], [0.264, 1.775, 20.596], [4.234, 9.293, 14.939], [5.456, 8.088, 20.754], [1.974, 5.647, 20.994], [2.016, 3.875, 24.747], [7.266, 1.47, 22.736], [5.526, 9.626, 19.408], [3.77, 6.724, 22.741], [0.254, 1.473, 22.741], [1.831, 3.728, 17.376], [5.515, 5.313, 23.224], [0.26, 9.444, 22.942], [7.265, 6.722, 22.745], [5.616, 5.601, 21.116], [3.761, 9.444, 22.935], [9.01, 3.873, 24.755], [9.03, 4.375, 19.242], [2.281, 4.23, 19.275], [3.764, 7.975, 24.328], [0.339, 2.405, 17.513], [0.262, 7.978, 24.335], [9.012, 5.314, 23.231], [2.018, 0.244, 21.057], [5.513, 1.43, 24.688], [7.262, 7.974, 24.332], [3.761, 1.469, 22.736], [9.056, 0.358, 21.109], [7.264, 9.442, 22.937], [5.514, 6.68, 24.701], [8.917, 9.806, 19.27], [0.261, 2.726, 24.325], [5.568, 2.881, 20.99], [5.513, 0.058, 23.218], [0.264, 6.725, 22.75], [9.01, 9.126, 24.759], [2.011, 0.062, 23.224], [5.51, 3.872, 24.748], [7.327, 7.032, 20.669], [1.48, 1.079, 18.82], [7.104, 0.425, 19.18], [8.895, 5.643, 21.043], [2.01, 1.434, 24.692], [9.01, 0.062, 23.225], [7.354, 1.83, 20.646], [2.015, 5.315, 23.225], [4.001, 3.126, 19.052], [9.008, 1.431, 24.698], [3.926, 0.353, 19.125], [7.199, 3.299, 19.091], [0.226, 9.725, 16.593], [10.409, 5.975, 18.952], [6.727, 7.4, 17.391], [7.317, 8.406, 19.077], [2.17, 9.8, 19.27], [3.849, 5.639, 19.16], [5.086, 6.748, 16.822], [0.194, 8.71, 15.171], [7.194, 1.429, 16.508], [8.935, 9.602, 17.194], [3.743, 8.358, 16.627], [0.073, 5.76, 15.613], [2.888, 10.448, 12.928], [4.395, 4.94, 14.737], [9.007, 2.963, 20.883], [7.07, 5.904, 18.868], [9.602, 1.24, 18.851], [7.864, 7.103, 16.103], [8.2, 8.39, 13.423], [2.258, 9.592, 17.139]]}, "structure_after_r2SCAN": {"cell_angstrom": [10.5, 10.5, 30.0], "elements": "O Si O Si O O Si Si O Si O Si O O O O Si O O O O Si Si O O O Si O O O O O Si O O O O Si O O O O Si O O Si Si Si O O O Si O O Si O O O O O O Si Si O O O O O Si Si Si Si O O O O O Hf O Hf O Hf O O O O Hf O O O Hf O O O Hf Hf O O O O O Hf O O O Hf O O O O O Hf Hf Hf Hf Hf Hf O O Hf O O O O Hf Hf O Hf O O Hf O Hf O O O O Hf Hf Hf O O O O Nb O Nb O Nb O O O Cs O Nb Cs O Cs O O O O Cs O", "tags": "11000111100000111010100001100110101010001001010000001100100111111111110012121112111122121221121111122122122212211212212221221212222211112212121111111111111111111111", "positions_angstrom": [[6.248, 9.851, 17.068], [6.998, 2.298, 11.184], [5.775, 4.204, 5.501], [0.482, 7.724, 6.145], [7.397, 4.171, 7.511], [2.757, 3.736, 9.911], [5.622, 10.333, 10.868], [4.122, 9.394, 13.266], [6.892, 3.528, 12.207], [7.151, 4.893, 6.065], [1.87, 5.605, 8.38], [2.647, 4.184, 8.39], [4.549, 8.046, 6.403], [10.038, 4.964, 7.376], [7.079, 2.646, 9.605], [6.907, 5.323, 10.466], [6.281, 6.631, 9.811], [0.224, 9.252, 5.6], [7.546, 7.666, 9.679], [6.677, 8.81, 7.515], [5.664, 1.388, 11.307], [1.114, 0.074, 6.053], [10.056, 5.0, 5.745], [2.691, 8.866, 8.306], [0.391, 0.531, 7.421], [1.065, 4.686, 11.889], [2.519, 4.083, 11.466], [0.072, 7.45, 7.72], [1.223, 1.496, 5.272], [10.214, 5.824, 9.894], [0.512, 1.234, 12.083], [8.544, 4.627, 5.241], [2.94, 9.333, 9.83], [0.797, 4.043, 5.265], [2.72, 2.553, 12.059], [3.434, 2.932, 5.556], [6.971, 10.102, 9.988], [5.918, 7.465, 7.034], [4.088, 4.281, 7.655], [10.306, 6.548, 5.263], [3.701, 7.814, 13.016], [8.363, 1.619, 7.606], [0.286, 5.98, 8.401], [9.88, 3.28, 10.63], [2.669, 10.062, 6.106], [7.286, 5.124, 12.073], [9.507, 0.617, 8.228], [7.537, 9.067, 8.861], [5.611, 6.534, 8.326], [2.092, 7.518, 6.093], [8.942, 9.605, 8.333], [4.738, 3.371, 6.459], [8.336, 1.474, 11.706], [9.95, 0.95, 9.718], [7.131, 2.637, 7.996], [1.788, 3.089, 7.518], [8.958, 5.25, 12.136], [5.706, 2.26, 7.229], [6.842, 6.506, 6.097], [6.628, 6.07, 13.106], [4.472, 9.854, 9.862], [9.82, 1.73, 11.09], [3.728, 7.032, 11.585], [5.118, 7.176, 10.787], [3.439, 5.416, 11.823], [2.685, 7.962, 10.702], [5.444, 9.573, 12.288], [2.151, 0.152, 10.416], [2.128, 0.995, 11.85], [10.125, 4.786, 11.142], [1.808, 2.898, 5.881], [3.081, 8.616, 6.74], [9.914, 4.488, 17.104], [2.62, 9.989, 24.519], [0.876, 1.835, 15.794], [6.12, 9.987, 24.514], [4.292, 9.18, 18.674], [0.831, 7.844, 20.343], [9.695, 9.042, 20.472], [4.371, 3.589, 24.081], [2.777, 3.695, 20.603], [4.452, 2.576, 20.394], [6.118, 1.174, 20.878], [3.136, 7.631, 16.283], [4.373, 5.059, 22.69], [7.872, 5.058, 22.699], [6.143, 5.175, 19.346], [2.629, 7.546, 24.463], [2.561, 9.043, 20.387], [0.87, 5.062, 22.702], [7.87, 3.585, 24.085], [0.962, 9.916, 18.574], [0.944, 4.286, 19.178], [9.62, 7.545, 24.47], [4.282, 7.846, 20.386], [0.855, 2.611, 20.362], [4.554, 9.607, 14.774], [6.079, 8.937, 20.518], [2.569, 6.495, 20.756], [2.624, 4.738, 24.51], [7.874, 2.332, 22.499], [6.138, 10.454, 19.163], [4.378, 7.587, 22.504], [0.863, 2.336, 22.504], [2.436, 4.533, 17.141], [6.123, 6.176, 22.987], [0.868, 10.307, 22.705], [7.873, 7.585, 22.508], [6.222, 6.457, 20.882], [4.369, 10.307, 22.698], [9.618, 4.736, 24.518], [9.632, 5.202, 19.021], [2.871, 5.073, 19.049], [4.372, 8.838, 24.091], [0.936, 3.224, 17.278], [0.87, 8.84, 24.098], [9.62, 6.177, 22.994], [2.621, 1.099, 20.825], [6.122, 2.293, 24.451], [7.87, 8.837, 24.095], [4.369, 2.332, 22.499], [9.651, 1.205, 20.857], [7.872, 10.304, 22.7], [6.122, 7.543, 24.464], [9.515, 10.636, 19.019], [0.869, 3.589, 24.089], [6.16, 3.731, 20.769], [6.121, 0.921, 22.982], [0.872, 7.588, 22.513], [9.618, 9.988, 24.523], [2.619, 0.924, 22.987], [6.118, 4.735, 24.511], [7.943, 7.876, 20.441], [2.072, 1.891, 18.584], [7.702, 1.252, 18.903], [9.512, 6.488, 20.806], [2.618, 2.297, 24.455], [9.619, 0.925, 22.988], [7.941, 2.653, 20.395], [2.623, 6.178, 22.988], [4.604, 3.953, 18.803], [9.616, 2.294, 24.462], [4.514, 1.154, 18.899], [7.789, 4.12, 18.852], [0.855, 10.53, 16.362], [11.029, 6.801, 18.722], [7.322, 8.161, 17.169], [7.927, 9.222, 18.815], [2.754, 10.624, 19.064], [4.454, 6.465, 18.959], [5.702, 7.417, 16.63], [0.82, 9.501, 14.95], [7.908, 2.329, 16.159], [9.56, 10.433, 16.948], [4.256, 8.926, 16.595], [0.604, 6.569, 15.401], [2.984, 10.505, 12.82], [4.586, 5.234, 15.066], [9.597, 3.799, 20.635], [7.7, 6.718, 18.647], [10.207, 2.063, 18.603], [8.444, 7.902, 15.851], [8.395, 8.602, 13.112], [2.853, 10.342, 16.956]]}, "run_times": ["melt and quench of 2 cells with the learned potential PET-MAD, 64 runs (164 atoms): 2,175 to 7,073 s each on 4 vCPUs (AMD EPYC, Intel Xeon).", "r²SCAN relaxation, 127 runs (164 atoms): 113 to 1,420 s each on 16 vCPUs (AMD EPYC, Intel Xeon).", "HSE06 single point, 4 runs (164 atoms): 481 to 994 s each on 16 vCPUs (AMD EPYC, Intel Xeon)."]}